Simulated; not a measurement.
{"formula": "Zr2NiP", "space_group": "P2_1/m", "property": "pair of antisites", "of": {"defect": "Ni and Zr on each other's sites", "charge": 0}, "method": {"name": "r²SCAN supercell, relaxed in a fixed cell", "program": "dft", "known_error": "It wasn't checked against measurement; in our tests larger cells changed it by up to 0.52 eV, and may change it by more where the two atoms aren't neighbours or leave their sites."}, "notes": ["Two nearby atoms of unlike elements, from among Ni and Zr, were exchanged in a supercell of 64 atoms that repeats every 10.4 Å, and all atoms were relaxed in the fixed cell.", "An element's sites are numbered in the order in which the structure lists them."], "values": {"energy_to_exchange_two_nearby_atoms_eV": 4.65}, "structure": {"cell": {"a": 5.246, "b": 3.629, "c": 7.472, "beta": 110.1}, "sites": [["Zr", "2e", 0.2152, 0.25, 0.4245], ["Zr", "2e", 0.7203, 0.25, 0.9309], ["Ni", "2e", 0.1487, 0.25, 0.7914], ["P", "2e", 0.6436, 0.25, 0.2889]], "relaxed_in": "r²SCAN", "starting_structure": "a calculated one from the Materials Project"}, "ground_state": {"method": "r²SCAN", "program": "dft", "energy_above_hull_meV_per_atom": 0, "magnetic_order": "none"}, "notes_on_the_results": {"notes": ["The cheapest pair that stays exchanged is Ni–Zr2 (2.78 Å), whose exchange takes 4.65 eV.", "The mean distance to the atoms that were nearest to each site goes from 2.30 to 2.71 Å with Zr on Ni's site (2 P) and from 2.75 to 2.66 Å with Ni on Zr2's site (1 Zr, 3 Ni and 3 P, which end at 2.29 to 3.18 Å). Those atoms are each site's nearest before the swap, and needn't be so afterwards. The distances that shorten by 0.4 Å or more, to under 3.6 Å, are 2 Ni–P from 2.73 to 2.29 Å and 1 Ni–Zr from 3.80 to 3.19 Å. In all, 1 Ni and 1 Zr move by 0.6 to 0.7 Å.", "A learned potential (PET-OMat) gave DFT its first guesses, and found no other low minimum by pushing the atoms around this pair, leaving aside any in which it goes back. Also relaxed: Ni–Zr1 (4.63 Å), 0.51 eV higher; Ni–Zr1 (4.55 Å), 1.32 eV higher; Ni–Zr1 (2.88 Å), 1.41 eV higher; Ni–Zr1 (4.62 Å), 1.45 eV higher; Ni–Zr1 (4.72 Å), 1.52 eV higher. Part of that comparison is only on the relaxation's coarser k-points. Ni–Zr2 (2.66 Å), Ni–Zr2 (2.82 Å) and Ni–Zr1 (2.72 Å) don't count, since on relaxing one of the two atoms goes back to its own site. But the exchange of Ni–Zr2 (2.66 Å) then leaves another defect, with an atom of Ni 2.6 Å from the nearest Ni site. That takes only about 2.8 eV, on the relaxation's k-points and with no further check, so the crystal may disorder more easily than its swap suggests."]}, "run_times": {"this_property": ["The learned potential PET-OMat, relaxations of a supercell with an antisite pair, 2 runs (64 atoms): 37 s (4 defect positions) and 49 s (5 defect positions) on 16 vCPUs (Intel Xeon).", "r²SCAN relaxation in a fixed cell, 11 runs (64 atoms, 18 k-points): from 45 s (6 steps) to 4.2 min (14 steps) on 16 vCPUs (AMD EPYC), summing to 20 min.", "r²SCAN single point, 21 runs: from 14 s (8 atoms, 1,176 k-points) to 5.3 min (64 atoms, 18 k-points, spin-polarised) on 16 vCPUs (AMD EPYC), summing to 69 min.", "r²SCAN single point (8 atoms, 144 k-points): 11 s on 4 vCPUs (AMD EPYC).", "Together these used 24 vCPU-hours.", "Its runs, timed or not, include those on the perfect crystal."]}}